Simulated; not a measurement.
{"formula": "K3Pb2USe6", "space_group": "C2/m", "property": "effective masses", "method": {"name": "r²SCAN+rVV10 without spin–orbit coupling or phonons, as the bare bands' conductivity masses, averaged over each edge's carriers at 300 K", "program": "The DFT code and BoltzTraP2 26.3.1"}, "notes": ["A carrier's mass is the harmonic mean over directions.", "The distance to the next band is the least at one k-point, among the states within 0.1 eV of the edge.", "The moments are held in their order, which a real crystal may have lost at 300 K. Another order, even of nearly the same energy, can halve or double a heavy mass.", "Values are capped at 50 mₑ. A heavier mass is only rough, and the interpolation's noise can make it far too light.", "In reality an actinide's 5f bands are much changed by spin–orbit coupling and by correlation, which are left out, so the figures for any edge that is made of them are only a rough guide.", "The remaining notes are on the crystal's structure and ground state.", "A partly filled 5f shell has several states in r²SCAN, and a calculation can end in one that is up to 0.1 eV per atom above the lowest, with another gap and another ranking of the magnetic orders.", "The ground state's moments on uranium are the spins alone, without the orbital moments that spin–orbit coupling brings. The real moments on uranium, and their order, may be quite different, or they may vanish.", "r²SCAN puts the filled 5f levels of uranium too high and the empty ones too low, so the real gap may be much wider than r²SCAN's.", "With spin–orbit coupling a gap in r²SCAN+rVV10 is usually too narrow, so it needn't be nearer the real one than the gap without.", "r²SCAN+rVV10 can choose the wrong magnetic order, or give one to a crystal that really has none."], "caution": "Some of these results are doubtful; see the notes after them.", "structure": {"cell": {"a": 7.536, "b": 13.025, "c": 7.842, "beta": 108.66}, "sites": [["K", "2a", 0, 0, 0], ["K", "4g", 0, 0.3238, 0], ["Pb", "4h", 0, 0.165, 0.5], ["U", "2d", 0, 0.5, 0.5], ["Se", "4i", 0.2688, 0, 0.7139], ["Se", "8j", 0.2226, 0.3475, 0.7114]], "relaxed_in": "r²SCAN+rVV10", "starting_structure": "a calculated one from the Alexandria database"}, "values": {"electron_mass_mₑ": 14, "electron_masses_by_direction_mₑ": {"at 5° from [101]": 12, "along b": 16, "at 3° from [10−1]": 16}, "electron_density_of_states_mass_mₑ": 9.0, "effective_density_of_conduction_states_at_300_K_per_cm3": 6.7e+20, "distance_to_the_next_conduction_band_of_its_spin_eV": 0.0, "hole_mass_mₑ": 1.1, "hole_masses_by_direction_mₑ": {"along a": 0.73, "along b": 0.77, "normal to the ab plane": "over 50"}, "hole_density_of_states_mass_mₑ": 2.8, "effective_density_of_valence_states_at_300_K_per_cm3": 1.2e+20, "distance_to_the_next_valence_band_of_its_spin_eV": 0.04}, "ground_state": {"method": "r²SCAN+rVV10", "program": "dft", "energy_above_hull_meV_per_atom": 0, "magnetic_order": "antiferromagnetic"}, "notes_on_the_results": {"notes": ["Holes: 0.73 mₑ along a, 0.77 along b and 210 normal to the ab plane, with a harmonic mean of 1.12. Their density-of-states mass, with all bands and valleys, is 2.79 mₑ. At the edge's own wavevector, the next band of its spin lies 0.12 eV lower. Among the states within 0.1 eV of the edge, that vertical distance falls to about 0.04 eV.", "The magnetic cell is twice as large as the crystal's primitive cell. That folds the bands, so the next band can be the same one, brought from another wavevector.", "The remaining notes are on the crystal's structure and ground state.", "The spins lie 7.5 Å or more apart and hardly couple, so they would be paramagnetic at all but the lowest temperatures.", "The ground state's band edges weren't searched for again with spin–orbit coupling, so its gap with that may be too wide."], "on_the_method": {"known_error": "We have no test on magnets or on bands as narrow as its electrons', whose masses depend strongly on the functional, and whose real carriers often hop as small polarons."}}, "run_times": {"this_property": ["r²SCAN+rVV10 single point with band energies, 6 runs (24 atoms, 75 k-points, spin-polarised): from 47 s (bands at 1 k-point) to 5.2 min (bands at 320 k-points) on 16 vCPUs, summing to 13 min.", "BoltzTraP2, band interpolation and Boltzmann transport (24 atoms, 26 bands, 444 irreducible k-points): 5 s on 4 vCPUs (AMD EPYC).", "Together these used 3.6 vCPU-hours."]}}